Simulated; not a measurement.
{"formula": "BaCu6Te6Se", "space_group": "P2", "property": "orbital make-up of the electronic states", "method": {"name": "r²SCAN, with Löwdin's projections of the states", "program": "our DFT code", "known_error": "In our tests on 61 crystals, our DFT code and VASP agreed within 0.05 eV on a centre and 1 point on a share nine times in ten, but another choice of orbitals often changes a share by 10 to 60% of itself, and typically moves a centre by 0.1 eV, or by 0.3 for an early metal's d and 0.7 for a metal's p."}, "notes": ["Our DFT code projects the states on free atoms' orbitals, made orthogonal by Löwdin's method, and our own script averages over energy, so counts and shares are approximate.", "A shell's centre is the mean energy of the middle 80% of its filled states, over all its element's atoms, and its marks are the means around their 10% and 90% points. Its count includes its share of the bonds, so a formally empty shell has one too.", "Energies are from the Fermi level, and states are counted down to −12 eV, or −17 for Ba 5p, Te 5s, Te 5p and Se 4p. A shell may have gaps between its marks, so its centre is a mean and needn't be a level. Weight in a distant band can pull a mark far out, and the centre too.", "Densities of states are of both spins, and are converged to about 5%, except beside narrow peaks and in dips. Those at the Fermi level are averaged over about 0.1 eV, so beside a steep edge they take in its tail.", "The rest of the states lies in shells that aren't named, such as most elements' outer s, or in no orbital, as between the atoms. Most metals' empty p shells aren't projected on, so their neighbours' counts and shares take in part of that weight.", "The empty d shell of Ba is projected on for the shares, and not for the counts.", "The d shell of Ba is wide enough to take in part of the neighbours' states, so its weight at the Fermi level can be too high.", "These states are calculated without spin–orbit coupling, which would split Ba 5p, Se 4p and Te 5p.", "The remaining notes are on the crystal's structure and ground state.", "r²SCAN puts Cu's and Ag's filled d levels too high, so such a compound's gap is typically 0.6 to 1.1 eV too narrow, and can close."], "structure": {"cell": {"a": 6.948, "b": 6.969, "c": 7.043, "beta": 91.28}, "sites": [["Ba", "1a", 0, 0, 0], ["Cu", "2e", 0.2899, 0.309, 0.6973], ["Cu", "2e", 0.2947, 0.6999, 0.7098], ["Cu", "2e", 0.3144, 0.3052, 0.3118], ["Te", "1c", 0.5, 0.206, 0], ["Te", "1c", 0.5, 0.8009, 0], ["Te", "2e", 0.0104, 0.4987, 0.202], ["Te", "2e", 0.2043, 1.001, 0.5064], ["Se", "1d", 0.5, 0.523, 0.5]], "relaxed_in": "r²SCAN", "starting_structure": "a calculated one from the Materials Project"}, "values": {"filled_shells": {"Ba 5p": {"electrons_per_atom": 6.0, "centre_eV": -14.15, "lower_mark_eV": -14.3, "upper_mark_eV": -13.4}, "Cu 3d": {"electrons_per_atom": 9.8, "centre_eV": -2.74, "lower_mark_eV": -4.1, "upper_mark_eV": -1.6}, "Te 5s": {"electrons_per_atom": 1.8, "centre_eV": -11.93, "lower_mark_eV": -13.2, "upper_mark_eV": -8.1}, "Te 5p": {"electrons_per_atom": 4.6, "centre_eV": -3.56, "lower_mark_eV": -5.7, "upper_mark_eV": -1.0}, "Se 4p": {"electrons_per_atom": 5.0, "centre_eV": -4.02, "lower_mark_eV": -6.3, "upper_mark_eV": -0.7}}, "states_at_the_fermi_level_per_eV_per_atom": 0.027, "mean_states_per_eV_per_atom_in_ranges_from_the_fermi_level": {"−1.5 to 0 eV": 0.57, "−0.3 to 0 eV": 0.11, "0 to 0.3 eV": 0.071, "0 to 1.5 eV": 0.23}, "shares_at_the_fermi_level_percent": {"Te 5p": 50, "Cu 3d": 27, "Se 4p": 15, "Te 5s": 3, "Ba 5d": 1, "the rest": 5}, "states_at_the_fermi_level_per_eV_per_atom_of_its_element": {"Ba 5d": 0.002, "Cu 3d": 0.017, "Te 5s": 0.002, "Te 5p": 0.031, "Se 4p": 0.055}}, "ground_state": {"method": "r²SCAN", "program": "our DFT code", "energy_above_hull_meV_per_atom": 39, "magnetic_order": "none"}, "notes_on_the_results": {"notes": ["Within 1.5 eV of the Fermi level the density of states, per eV and atom and averaged over about 0.1 eV, is highest (0.92) at −1.10 eV. Within 1.5 eV of the Fermi level it is lowest (0.020) at +0.05 eV."]}, "run_times": {"this_property": ["Our DFT code, r²SCAN single point with density of states, 2 runs (14 atoms, 5×5×5 k-mesh, 10×10×10 k-mesh for the density of states): 2.7 to 3.5 min each on 16 vCPUs (AMD EPYC).", "Of these, the runs added for the analysis of the shells (methods run: r²SCAN) used 44 vCPU-minutes.", "Of these, the runs added for the analysis of the Fermi level (methods run: r²SCAN) used 57 vCPU-minutes.", "A calculation may also rest on runs that weren't added for it."]}}